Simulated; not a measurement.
{"title": "SiHCl₃(g) → SiHCl₂* + Cl*, at the two atoms of one dimer (bare Si and bare Si) on otherwise H-covered Si(001)-2×1, with one Sb atom just under the site", "sort": "dissociative adsorption", "process": "epitaxy on Si from the vapour, or its doping, pretreatment or contamination", "equation": "SiHCl₃(g) → SiHCl₂* + Cl*", "surface": "H-covered Si(001)-2×1, with one Sb atom just under the site: rows of dimers, eight to a cell. Each dangling bond bears H, except at the reacting site. The site is the two atoms of one dimer (Si and Si), which are bare. What it costs to uncover a site isn't counted. In the equation, * marks a group on the surface.", "molecules": ["trichlorosilane"], "series": [{"series": "dissociative adsorption, as a guest atom changes (reaction: SiHCl₃(g) → SiHCl₂* + Cl*; crystal: Si; face: (001)-2×1; cover of the other sites: H; at the two atoms of one dimer (bare Si and bare Si))", "what_changes": "a guest atom", "here": "with one Sb atom just under the site"}, {"series": "dissociative adsorption, as the reaction changes (crystal: Si; face: (001)-2×1; cover of the other sites: H; a guest atom: with one Sb atom just under the site; at the two atoms of one dimer (bare Si and bare Si))", "what_changes": "the reaction", "here": "SiHCl₃(g) → SiHCl₂* + Cl*"}], "method": {"slab": "The slab has 7 atomic layers, and was built at the bulk's r²SCAN+rVV10 lattice constants. Its lowest two layers are held, as is the underside's ending of H. The top's reconstruction and cover were chosen, and weren't tested against others. For this record DFT relaxed all but the 64 held atoms of the slab's 158 (Si₁₁₁SbH₄₆), in a periodic cell of 15.37 by 15.37 Å at 90° (2.36 nm²) that is 27.5 Å high.", "dft": "Plane-wave PAW DFT in our DFT code, with a cutoff of 510 eV (around which the plane waves fade out), the single k-point (0.25, 0.25), Gaussian smearing of 0.02 eV and a dipole correction. Each gas is one molecule in a box, at the same cutoff. Structures were converged on r²SCAN+rVV10's own forces, to 0.03 eV/Å unless a doubt says otherwise, by our optimiser, in which a learned potential only chooses the next point. Each energy is then a single point with a search for lower electronic states, magnetic ones included. The values in HSE06-D3(BJ), rev-vdW-DF2 and RPBE are such single points on r²SCAN+rVV10's structures, and not those methods' own minima or saddles. RPBE has no dispersion term, so can put a state that dispersion binds, as it does a large adsorbed molecule, far too high.", "search": "Paths were searched with the potential PET-MAD (PET-MAD-S 1.6, learned from r²SCAN without spin), with D3(BJ) added. From 2 choices of reacting atoms it relaxed 135 poses with the bonds half made, tried to climb from 22 of them to saddles, and drove the bonds from 10 other starts, and found 10 paths, repeats included. 4 of the lowest paths were then tried in DFT. The record gives one that runs downhill from the gas if there is one, and otherwise the lowest, preferring those without side reactions. Each saddle has a negative curvature in DFT, and was followed down on both sides. A lower path, or another reaction altogether, may exist. Any barrier between the gas and the path's start wasn't searched for in DFT.", "zero_point_terms": "They are harmonic, from the vibrations of 11 atoms at and around the reacting bonds, with all the others held. Each is for r²SCAN+rVV10's own states, and needn't suit a method whose value is between others.", "warnings": "The optimiser's points go through the program's interface for dynamics, which can warn of a trajectory's energy whenever the search jumps to an unrelated structure. A real change of electronic state at a given structure shows against its single point, and is then listed as a doubt."}, "known_errors": ["This sort of step missed our check against measurements. Against 3 measured activation energies of hydrides' and HCl's sticking on Si(001) and Ge(001), with zero-point terms added and the lowest of our mechanisms for each, r²SCAN+rVV10 was off by 0.33 eV on average (98% of their mean size), and too low in each. On the same structures the error was 0.26 eV (77%) in HSE06-D3(BJ), 0.21 eV (62%) in rev-vdW-DF2, 0.19 eV (57%) in RPBE. An apparent activation energy of sticking is only a rough measure of the saddle's energy from the gas.", "In 94 random steps of this kind, a second search with two to four times the tries found a path more than 0.1 eV lower, or one with no barrier, in 6, where barriers averaged 1.0 eV. Six slower ones hadn't ended, and neither search can find a mechanism that wasn't among its routes.", "On our structures, mostly of non-metals, VASP's single points repeated 133 of r²SCAN+rVV10's barriers to 0.008 eV on average (1% of their mean size), and 159 reaction energies to 0.012 eV (1%). A finer k-mesh moved such values by under 0.01 eV on average (under 1%), and by 0.17 eV at most.", "Energies are electronic ones, extrapolated to no smearing, with no zero-point, thermal or entropy terms and no spin–orbit coupling. They hold for this slab and coverage, and the slab's size wasn't varied for this case."], "doubts": ["Some of these results are doubtful; see the notes after them."], "reacting_bonds": {"site_and_mechanism": "SiHCl₂ goes to a surface Si atom and Cl to the other", "bonds_to_form": ["Si159–Si11", "Cl160–Si12"], "bonds_to_break": ["Si159–Cl160"]}, "outcome": "One saddle was found on the path.", "values": [{"quantity": "barrier", "definition": "The energy of the saddle less that of the adsorbed complex. The path itself starts 0.09 eV above the latter, and no barrier between those two was calculated.", "eV": {"r²SCAN+rVV10": 0.31, "HSE06-D3(BJ)": 0.29, "rev-vdW-DF2": 0.31, "RPBE": 0.34}, "agreement": "The slab's 3 methods with dispersion span 0.02 eV, or 6% of r²SCAN+rVV10's value.", "zero_point_term_to_add_eV": {"r²SCAN+rVV10": 0.0}}, {"quantity": "saddle's energy from the gas", "definition": "The energy of the saddle less that of the reactants apart. It's negative where the saddle lies below the gas's level.", "eV": {"r²SCAN+rVV10": -0.06, "HSE06-D3(BJ)": -0.28, "rev-vdW-DF2": -0.08, "RPBE": 0.6}, "agreement": "The slab's 3 methods with dispersion agree on the sign, and span 0.22 eV. RPBE, without dispersion, has the opposite sign to r²SCAN+rVV10.", "zero_point_term_to_add_eV": {"r²SCAN+rVV10": 0.01}}, {"quantity": "reverse barrier", "definition": "The energy of the saddle less that of the path's end.", "eV": {"r²SCAN+rVV10": 1.45, "HSE06-D3(BJ)": 1.34, "rev-vdW-DF2": 1.4, "RPBE": 1.3}, "agreement": "The slab's 3 methods with dispersion span 0.11 eV, or 8% of r²SCAN+rVV10's value.", "zero_point_term_to_add_eV": {"r²SCAN+rVV10": -0.01}}, {"quantity": "largest rise", "definition": "Each method's own largest rise from one state to a later one, between the reactants and the products, among the states that it calculated. In r²SCAN+rVV10 it's from the adsorbed complex to the saddle.", "eV": {"r²SCAN+rVV10": 0.31, "HSE06-D3(BJ)": 0.29, "rev-vdW-DF2": 0.31, "RPBE": 0.6}, "agreement": "The slab's 3 methods with dispersion span 0.02 eV, or 6% of r²SCAN+rVV10's value.", "zero_point_term_to_add_eV": {"r²SCAN+rVV10": 0.0}}, {"quantity": "adsorption energy", "definition": "The energy of the adsorbed complex less that of the reactants apart. It's negative where the gas binds, before it reacts. Only places near the reacting sites were searched.", "eV": {"r²SCAN+rVV10": -0.37, "HSE06-D3(BJ)": -0.57, "rev-vdW-DF2": -0.39, "RPBE": 0.26}, "agreement": "The slab's 3 methods with dispersion agree on the sign, and span 0.20 eV, or 54% of r²SCAN+rVV10's value. RPBE, without dispersion, has the opposite sign to r²SCAN+rVV10.", "zero_point_term_to_add_eV": {"r²SCAN+rVV10": 0.01}}, {"quantity": "reaction energy", "definition": "The energy of the path's end less that of the reactants apart. It's negative where the step releases energy. The product is the minimum in which this path ends, and may not be the lowest.", "eV": {"r²SCAN+rVV10": -1.51, "HSE06-D3(BJ)": -1.62, "rev-vdW-DF2": -1.48, "RPBE": -0.7}, "agreement": "The slab's 3 methods with dispersion agree on the sign, and span 0.14 eV, or 9% of r²SCAN+rVV10's value. RPBE, without dispersion, has the same sign as r²SCAN+rVV10.", "zero_point_term_to_add_eV": {"r²SCAN+rVV10": 0.02}}], "rate_constants": {"about": "log₁₀ of rates in s⁻¹ over one saddle at one site, by harmonic transition-state theory. Each takes its method's energies, and r²SCAN+rVV10's quantum vibrations of the atoms that the zero-point terms cover, with those under 50 cm⁻¹ raised to that. The spread is that of the methods with dispersion. It isn't the whole error, since tunnelling, other paths, anharmonic motion and the other atoms' entropy are left out. None is given where a barrier is too low for the theory, or from a molecule that the method binds by under 3kT. They haven't been checked against measurements, and aren't rates of growth or etching.", "tables": [{"of": "From the gas over the saddle. It's for a free site and an ideal gas at 1 Torr, and holds while adsorbed molecules mostly desorb again. None is given where they would mostly fill the site.", "rates": [{"celsius": 400, "log10_per_second": {"r²SCAN+rVV10": 1.2, "HSE06-D3(BJ)": 2.8, "rev-vdW-DF2": 1.4, "RPBE": -3.7}, "spread_in_decades": 1.6}, {"celsius": 600, "log10_per_second": {"r²SCAN+rVV10": 1.3, "HSE06-D3(BJ)": 2.6, "rev-vdW-DF2": 1.5, "RPBE": -2.5}, "spread_in_decades": 1.3}, {"celsius": 800, "log10_per_second": {"r²SCAN+rVV10": 1.5, "HSE06-D3(BJ)": 2.5, "rev-vdW-DF2": 1.5, "RPBE": -1.6}, "spread_in_decades": 1.0}, {"celsius": 1000, "log10_per_second": {"r²SCAN+rVV10": 1.6, "HSE06-D3(BJ)": 2.4, "rev-vdW-DF2": 1.6, "RPBE": -1.1}, "spread_in_decades": 0.8}]}, {"of": "From the adsorbed complex over the saddle. The molecule can desorb instead, so this doesn't rank gases by how readily they react.", "rates": [{"celsius": 400, "log10_per_second": {"r²SCAN+rVV10": 9.7, "HSE06-D3(BJ)": 9.9, "rev-vdW-DF2": 9.8, "RPBE": null}, "spread_in_decades": 0.2}, {"celsius": 600, "log10_per_second": {"r²SCAN+rVV10": 10.3, "HSE06-D3(BJ)": 10.4, "rev-vdW-DF2": 10.3, "RPBE": null}, "spread_in_decades": 0.1}, {"celsius": 800, "log10_per_second": {"r²SCAN+rVV10": 10.6, "HSE06-D3(BJ)": 10.7, "rev-vdW-DF2": 10.6, "RPBE": null}, "spread_in_decades": 0.1}, {"celsius": 1000, "log10_per_second": {"r²SCAN+rVV10": 10.9, "HSE06-D3(BJ)": 10.9, "rev-vdW-DF2": 10.9, "RPBE": null}, "spread_in_decades": 0.0}]}, {"of": "Backwards from the path's end over the saddle.", "rates": [{"celsius": 400, "log10_per_second": {"r²SCAN+rVV10": 1.7, "HSE06-D3(BJ)": 2.5, "rev-vdW-DF2": 2.1, "RPBE": 2.8}, "spread_in_decades": 0.8}, {"celsius": 600, "log10_per_second": {"r²SCAN+rVV10": 4.2, "HSE06-D3(BJ)": 4.8, "rev-vdW-DF2": 4.5, "RPBE": 5.1}, "spread_in_decades": 0.6}, {"celsius": 800, "log10_per_second": {"r²SCAN+rVV10": 5.8, "HSE06-D3(BJ)": 6.2, "rev-vdW-DF2": 6.0, "RPBE": 6.5}, "spread_in_decades": 0.4}, {"celsius": 1000, "log10_per_second": {"r²SCAN+rVV10": 6.8, "HSE06-D3(BJ)": 7.2, "rev-vdW-DF2": 7.0, "RPBE": 7.4}, "spread_in_decades": 0.4}]}]}, "notes": ["Where two minima follow each other on the path, the saddle between them wasn't located. They can differ in conformation or in bonding."], "states": {"about": "All of these are r²SCAN+rVV10's, unless a key names another method. An atom's number is its place in the cell, and a bonded neighbour is any atom within about 1.3 times the sum of the covalent radii, which at a saddle can be a mere contact. Energies count from the surface before the step, with any arriving gas far away. An imaginary wavenumber is from DFT's curvature along a direction that the optimiser's model gave, so its size is a lower limit. Stiff vibrations are the harmonic ones above 1300 cm⁻¹, of the atoms around the reacting bonds alone. Bader's charges are left out where their basins were doubtful, and on a slab with covalent bonds between like atoms, where their signs can mislead. Löwdin's are on another scale, and are too positive by the electrons that their orbitals miss, as their mean shows. Atoms' moments are Hirshfeld's. A slab's gap and edges are those of the whole thin slab at its k-points, surface states and underside included, so they aren't the material's own. Those points omit Γ, so they can overstate even the slab's gap, and serve only to compare states. Where a molecule has no bound empty level, its LUMO is a state of its box. The dipole is the whole cell's, and is positive where its positive end is on top.", "in_order": [{"state": "the surface before the step", "is": "a minimum", "bonded_neighbours_Å": {"Si11": "Si27 2.41, Si12 2.44, Sb23 2.62", "Si12": "Si28 2.34, Si24 2.36, Si11 2.44"}, "loewdin_charges_e": {"Si11": -0.17, "Si12": 0.02, "mean of all atoms": 0.04}, "moments_muB": {"cell": 1.0, "Si12": 0.58}, "gap_eV": {"r²SCAN+rVV10": 1.12, "HSE06-D3(BJ)": 1.43}, "band_edges_from_the_vacuum_eV": {"r²SCAN+rVV10": {"highest_filled": -4.86, "lowest_empty": -3.74}, "HSE06-D3(BJ)": {"highest_filled": -5.0, "lowest_empty": -3.58}}, "dipole_e_Å": 0.05}, {"state": "the arriving gas", "is": "a molecule of SiHCl₃", "lengths_Å": {"Si159–Cl160": 2.03}, "stiff_vibrations_per_cm": [2303], "bonded_neighbours_Å": {"Si159": "H163 1.47, Cl162 2.03, Cl160 2.03, Cl161 2.03", "Cl160": "Si159 2.03"}, "loewdin_charges_e": {"Si159": 1.09, "Cl160": -0.22, "mean of all atoms": 0.07}, "homo_lumo_gap_eV": {"r²SCAN+rVV10": 7.45, "HSE06-D3(BJ)": 8.21}}, {"state": "the adsorbed complex", "is": "a minimum off the path, the lowest that was found with the gas whole, which may lie at another site", "energy_eV": -0.37, "lengths_Å": {"Si159–Cl160": 2.03, "Si159–Si12": 3.71, "Si159–H153": 3.05}, "stiff_vibrations_per_cm": [2278], "bonded_neighbours_Å": {"Si12": "Si28 2.34, Si24 2.35, Si11 2.43", "H153": "Si9 1.49", "Si159": "H163 1.47, Cl160 2.03, Cl161 2.03, Cl162 2.04", "Cl160": "Si159 2.03"}, "loewdin_charges_e": {"Si12": 0.01, "H153": -0.06, "Si159": 1.05, "Cl160": -0.2, "mean of all atoms": 0.04}, "moments_muB": {"cell": 1.0, "Si12": 0.53}, "gap_eV": {"r²SCAN+rVV10": 1.1, "HSE06-D3(BJ)": 1.41}, "dipole_e_Å": -0.06}, {"state": "the path's start", "is": "a minimum", "energy_eV": -0.28, "lengths_Å": {"Si159–Si11": 4.06, "Cl160–Si12": 5.96, "Si159–Cl160": 2.04}}, {"state": "intermediate 1", "is": "a minimum", "energy_eV": -0.26, "lengths_Å": {"Si159–Si11": 4.08, "Cl160–Si12": 5.79, "Si159–Cl160": 2.03}}, {"state": "the saddle", "is": "a saddle", "energy_eV": -0.06, "lengths_Å": {"Si159–Si11": 3.03, "Cl160–Si12": 4.88, "Si159–Cl160": 2.06}, "angles_deg": {"Cl160–Si159–Si11": 82, "Si159–Cl160–Si12": 73}, "imaginary_wavenumber_per_cm": 97, "stiff_vibrations_per_cm": [2259], "bonded_neighbours_Å": {"Si11": "Si27 2.39, Si12 2.42, Sb23 2.61", "Si12": "Si28 2.34, Si24 2.35, Si11 2.42", "Si159": "H163 1.47, Cl160 2.06, Cl161 2.07, Cl162 2.07", "Cl160": "Si159 2.06"}, "loewdin_charges_e": {"Si11": -0.14, "Si12": 0.02, "Si159": 0.99, "Cl160": -0.24, "mean of all atoms": 0.04}, "moments_muB": {"cell": 1.0, "Si12": 0.59}, "gap_eV": {"r²SCAN+rVV10": 1.15, "HSE06-D3(BJ)": 1.47}, "dipole_e_Å": -0.17}, {"state": "the path's end", "is": "a minimum", "energy_eV": -1.51, "lengths_Å": {"Si159–Si11": 2.32, "Cl160–Si12": 2.08, "Si159–Cl160": 4.19}, "stiff_vibrations_per_cm": [2223], "bonded_neighbours_Å": {"Si11": "Si159 2.32, Si27 2.34, Si12 2.36, Sb23 2.65", "Si12": "Cl160 2.08, Si28 2.33, Si24 2.36, Si11 2.36", "Si159": "H163 1.48, Cl161 2.05, Cl162 2.06, Si11 2.32", "Cl160": "Si12 2.08"}, "loewdin_charges_e": {"Si11": -0.07, "Si12": 0.38, "Si159": 0.81, "Cl160": -0.24, "mean of all atoms": 0.04}, "moments_muB": {"cell": 1.0, "Si11": 0.14, "Si38": 0.13, "Sb23": 0.11}, "gap_eV": {"r²SCAN+rVV10": 0.31, "HSE06-D3(BJ)": 0.48}, "dipole_e_Å": -0.01}]}, "structures": {"about": "Positions in Å of the reacting groups and the atoms that hold them, with the vacuum along +z. The slab is periodic in its plane, so two bonded atoms may be printed a cell apart. The minima and saddles are r²SCAN+rVV10's.", "the path's start": "Si11 8.38 7.89 15.50; Si12 10.73 7.73 14.94; Sb23 7.77 5.89 13.93; Si24 11.43 5.79 13.81; Si27 7.85 9.55 13.84; Si28 11.44 9.62 13.77; Si159 6.11 7.71 18.86; Cl160 5.77 6.03 17.77; Cl161 8.04 7.77 19.47; Cl162 5.66 9.37 17.78; H163 5.24 7.67 20.04", "the saddle": "Si11 8.41 7.90 15.44; Si12 10.77 7.72 14.95; Sb23 7.75 5.87 13.93; Si24 11.43 5.78 13.81; Si27 7.84 9.58 13.83; Si28 11.45 9.62 13.78; Si159 7.49 8.37 18.29; Cl160 7.53 6.31 18.32; Cl161 9.29 9.37 18.23; Cl162 5.93 9.26 17.27; H163 7.08 8.64 19.67", "the path's end": "Si11 8.67 7.98 15.20; Si12 11.01 7.75 14.98; Sb23 7.65 5.80 14.09; Si24 11.45 5.76 13.80; Si27 7.85 9.66 13.80; Si28 11.49 9.66 13.74; Si159 7.84 8.17 17.37; Cl160 11.97 7.70 16.83; Cl161 9.05 9.36 18.53; Cl162 5.99 9.05 17.23; H163 7.65 6.89 18.10"}, "notes_on_the_results": {"doubts": ["Another proposed path, which might be lower, came to nothing in DFT. It reacted in another way first."]}, "run_times": ["relaxations with the learned potential PET-MAD and D3(BJ) (158 atoms): 122 s on 8 vCPUs (Intel Xeon).", "search for the step's paths with the learned potential PET-MAD and D3(BJ) (163 atoms): 4,062 s on 16 vCPUs (AMD EPYC).", "r²SCAN+rVV10 relaxation in our DFT code, with the learned potential PET-MAD choosing the steps, 5 runs (158 to 163 atoms): 490 to 749 s each on 16 vCPUs (AMD EPYC, Intel Xeon).", "r²SCAN+rVV10 single point in our DFT code, with a search for lower electronic states, 9 runs (158 to 163 atoms): 138 to 686 s each on 16 vCPUs (AMD EPYC).", "r²SCAN+rVV10 relaxation of a molecule in our DFT code, with the learned potential PET-MAD choosing the steps (5 atoms): 15 s on 8 vCPUs (AMD EPYC).", "r²SCAN+rVV10 single point of a molecule in our DFT code, with a search for lower electronic states (5 atoms): 18 s on 8 vCPUs (AMD EPYC).", "r²SCAN+rVV10 search for saddles and their ends in our DFT code, with the learned potential PET-MAD choosing the steps (163 atoms): 28,323 s on 16 vCPUs (AMD EPYC).", "rev-vdW-DF2 single point of a molecule in our DFT code, with a search for lower electronic states (5 atoms): 12 s on 8 vCPUs (AMD EPYC).", "RPBE single point of a molecule in our DFT code, with a search for lower electronic states (5 atoms): 7 s on 8 vCPUs (AMD EPYC).", "HSE06-D3(BJ) single point of a molecule in our DFT code, with a search for lower electronic states (5 atoms): 16 s on 8 vCPUs (AMD EPYC).", "rev-vdW-DF2 single point in our DFT code, with a search for lower electronic states (158 atoms): 156 s on 16 vCPUs (AMD EPYC).", "RPBE single point in our DFT code, with a search for lower electronic states (158 atoms): 115 s on 16 vCPUs (AMD EPYC).", "HSE06-D3(BJ) single point in our DFT code, with a search for lower electronic states (158 atoms): 27 s on one H200.", "rev-vdW-DF2 single points on 3 structures in our DFT code, with a search for lower electronic states (163 atoms): 535 s on 16 vCPUs (AMD EPYC).", "RPBE single points on 3 structures in our DFT code, with a search for lower electronic states (163 atoms): 560 s on 16 vCPUs (Intel Xeon).", "HSE06-D3(BJ) single points on 3 structures in our DFT code, with a search for lower electronic states (163 atoms): 2,910 s on 16 vCPUs (Intel Xeon).", "r²SCAN+rVV10 force constants by finite differences in our DFT code, 4 runs (158 to 163 atoms): 1,727 to 3,915 s each on 16 vCPUs (AMD EPYC, Intel Xeon).", "r²SCAN+rVV10 force constants by finite differences in our DFT code (5 atoms): 65 s on 8 vCPUs (AMD EPYC)."]}